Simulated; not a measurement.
{"material": "amorphous SiO₂/largely crystalline HfO₂ with an oxide layer of 75% Ba and 25% Mg", "family": "dipole layers between amorphous silica and largely crystalline hafnia", "design": {"dopant": "Ba", "codopant": "Mg", "share": 25}, "added_cations_1e14_per_cm2": {"Ba": 5.44, "Mg": 1.81}, "method": "Learned potentials made this structure. NEP89 quenched the two films, and PET-MAD relaxed them, and then, with every mass set to 25 u, melted the middle of the stack at 5000 K, held it at 3200 K for 4.5 ps, cooled it to 1400 K in 9 ps and then to 100 K, and relaxed it. r²SCAN at 500 eV (PAW, Γ point, dipole correction) then relaxed it for up to 12 steps, towards 0.12 eV/Å. Atoms tagged 0 stayed where the potentials put them, and those tagged 2 moved as one body. The undoped stacks' and crystalline oxides' values were calculated beforehand in the DFT code, with the same PAW files. A threshold shift is the vacuum step of a blank, which is the same stack with a layer of HfO₂, less this stack's.", "check_against_measurements": "This method missed its check: for six elements, differences between mean shifts were 0.32 V off, where 0.25 was allowed and predicting no change gives 0.44. That supports a large change's direction, and not its size. The other quantities are unchecked. No measured shift was compared for Ba.", "limits": "There is no silicon channel, gate metal or fixed charge, and the layer was put at the interface by hand. The potentials have no explicit long-range electrostatics. PET-MAD's energies favour large dipoles more than r²SCAN's do, so it probably exaggerates differences between layers. The slab's free faces can set its gap. The melt's height is fixed by an assumed volume for each oxide, which the added thickness mostly repeats.", "note": "This is one small glass. Its step scatters from glass to glass by 0.6 to 1.2 V, depending on the layer, so only the mean of many is a prediction. A state's shares are as the DFT code divides it among the atoms, and another division would give other shares.", "zero_of_the_shifts": "The blank only adds HfO₂ to HfO₂, which should shift nothing, yet its vacuum step lies 0.26 ± 0.05 V from that of the stack with no layer, for an unknown cause. So the zero of these shifts is unsure by about that much, and those from the blank were mostly more negative than the measured ones.", "threshold_shift_of_all_cells_V": {"mean": -1.314, "standard_error": 0.082, "cells": 126, "mean_from_the_stack_with_no_layer": -1.048}, "r2SCAN": {"vacuum_step_hafnia_less_silica_eV": -0.116, "slab_gap_eV": 3.936, "highest_filled_state_shares": {"Si": 0.0, "O": 0.95, "Hf": 0.05, "Ba": 0.0, "Mg": 0.0}, "lowest_empty_state_shares": {"Si": 0.1, "O": 0.6, "Hf": 0.02, "Ba": 0.26, "Mg": 0.02}, "threshold_shift_V": -1.662, "largest_force_left_eV_per_angstrom": 0.103, "dopants": {"Ba": {"effective_coordination_number": 4.57, "oxygen_bond_angstrom": 2.647, "share_of_its_oxygens_on_Si": 0.74, "share_of_its_oxygens_on_Hf": 0.26}, "Mg": {"effective_coordination_number": 4.69, "oxygen_bond_angstrom": 2.031, "share_of_its_oxygens_on_Si": 0.56, "share_of_its_oxygens_on_Hf": 0.56}}, "Si_O_Si_bridges": 42, "oxygens_on_one_Si": 12, "O_O_bonds": 0}, "structure_from_the_learned_potentials": {"cell_angstrom": [10.5, 10.5, 29.0], "elements": "Si O O Si O O O O O O O O O O Si O O O O Si O Si O Si O O O Si O O Si O Si Si O O O O O Si O O Si Si Si Si Si O O O O O O Si Si O O O Si Si Si Si O O O O O O Si Si O O O O O Hf O O Hf Hf O O O Hf Hf O Hf O Hf O O Hf O O O O O O O O O O Hf Hf O Hf O Hf Hf Hf O O Hf O O O O O O O O Hf O O O O O O Hf O O Hf O Hf Hf O Hf O Hf Hf Hf O O O Ba O Ba O Mg O O Ba Mg O Ba O O Ba O Ba", "tags": "0110000011001011011111110101001001100110111010111110011011000011000001101222211212122212221112222212212111211111211122111211212112221111222121221111111111111111", "positions_angstrom": [[5.218, 5.362, 7.808], [1.201, 7.019, 11.887], [0.79, 4.305, 12.07], [4.324, 3.213, 5.919], [1.137, 1.319, 5.735], [6.629, 0.207, 5.937], [0.399, 10.289, 7.889], [4.559, 6.758, 7.249], [1.087, 2.5, 10.101], [5.084, 1.662, 11.738], [2.836, 3.386, 5.277], [2.194, 7.564, 6.465], [0.83, 8.638, 9.936], [7.838, 1.337, 8.055], [2.312, 2.364, 9.051], [0.28, 5.592, 9.782], [4.456, 1.588, 6.048], [9.017, 3.595, 9.391], [5.407, 7.247, 13.531], [5.468, 9.357, 16.531], [5.313, 5.45, 9.374], [3.915, 10.233, 9.004], [4.426, 9.932, 10.494], [9.529, 0.549, 12.018], [0.028, 6.51, 5.317], [10.231, 9.527, 12.131], [10.154, 7.907, 7.47], [0.307, 5.728, 11.386], [5.563, 3.87, 5.043], [4.366, 4.037, 7.342], [1.108, 2.732, 11.687], [4.326, 9.26, 6.096], [7.028, 4.199, 5.745], [9.385, 5.054, 8.981], [7.213, 4.83, 11.936], [3.38, 8.829, 8.461], [7.637, 2.713, 5.953], [7.188, 7.545, 11.633], [6.821, 0.362, 10.25], [1.472, 2.885, 6.014], [4.361, 4.237, 12.194], [9.4, 6.141, 12.104], [6.566, 8.197, 13.028], [0.607, 7.782, 6.147], [3.926, 2.867, 11.582], [0.201, 0.11, 6.268], [1.117, 8.719, 11.55], [8.268, 6.079, 9.708], [6.992, 8.75, 16.777], [8.808, 9.374, 9.061], [5.987, 9.738, 12.561], [1.792, 2.91, 7.605], [9.182, 0.542, 5.956], [7.911, 6.1, 11.314], [8.197, 0.347, 9.368], [9.522, 5.233, 7.366], [9.25, 0.927, 10.46], [0.107, 1.732, 12.47], [10.381, 8.952, 8.702], [7.81, 1.194, 6.453], [5.103, 0.162, 6.489], [3.623, 8.076, 7.036], [2.751, 0.818, 8.877], [3.576, 2.983, 9.94], [5.194, 0.178, 8.097], [0.514, 9.245, 5.432], [6.644, 5.122, 7.04], [0.252, 3.848, 5.54], [9.777, 5.136, 5.779], [5.606, 0.169, 11.305], [2.557, 2.306, 12.305], [8.309, 4.967, 5.057], [5.247, 10.336, 15.32], [5.423, 8.438, 22.132], [5.424, 5.719, 21.948], [1.926, 6.973, 23.53], [1.925, 5.72, 21.948], [5.36, 9.942, 18.167], [8.899, 5.171, 19.653], [5.421, 1.718, 23.521], [3.744, 1.887, 19.824], [3.671, 0.425, 23.886], [3.705, 9.819, 20.254], [7.172, 9.556, 22.418], [0.173, 4.311, 22.435], [1.92, 3.193, 22.139], [3.634, 8.56, 18.622], [7.17, 2.865, 23.955], [8.92, 1.718, 23.524], [8.923, 3.196, 22.143], [7.203, 3.755, 15.978], [3.724, 3.199, 17.977], [2.196, 7.235, 18.884], [7.172, 8.12, 23.952], [1.916, 0.47, 21.934], [8.927, 5.724, 21.954], [8.92, 0.471, 21.935], [1.925, 8.44, 22.131], [7.473, 6.518, 19.004], [0.171, 2.865, 23.957], [5.421, 0.467, 21.934], [4.936, 4.874, 17.989], [3.673, 4.308, 22.428], [2.04, 0.703, 19.722], [0.158, 4.408, 20.386], [5.524, 5.539, 19.735], [3.674, 8.121, 23.95], [1.742, 5.484, 19.76], [7.467, 2.404, 17.351], [0.322, 2.758, 17.757], [6.99, 9.728, 20.326], [7.399, 1.638, 19.56], [5.424, 6.972, 23.53], [2.115, 1.723, 17.852], [3.638, 4.76, 20.267], [0.292, 1.741, 19.804], [7.17, 0.423, 23.891], [3.676, 5.676, 23.903], [10.294, 6.615, 19.15], [3.694, 3.199, 16.045], [1.99, 9.719, 18.25], [3.674, 9.556, 22.414], [7.101, 4.403, 20.337], [0.296, 9.677, 20.24], [7.174, 5.677, 23.908], [10.323, 8.768, 16.589], [8.924, 8.443, 22.14], [8.865, 9.273, 18.668], [9.112, 0.576, 19.785], [5.423, 3.192, 22.136], [0.181, 5.677, 23.911], [1.92, 1.718, 23.522], [9.332, 1.219, 17.82], [5.513, 0.864, 19.736], [6.992, 8.409, 18.826], [9.01, 3.828, 18.182], [0.175, 9.558, 22.416], [0.168, 0.423, 23.891], [8.926, 6.975, 23.536], [0.335, 8.452, 18.515], [7.173, 4.31, 22.433], [7.746, 1.011, 15.889], [3.671, 2.866, 23.952], [0.178, 8.121, 23.95], [8.858, 3.201, 14.19], [2.376, 9.27, 12.253], [4.159, 6.654, 11.335], [4.314, 8.222, 16.722], [8.788, 10.072, 16.779], [8.311, 0.787, 13.003], [0.287, 2.668, 15.835], [2.556, 1.218, 15.187], [6.981, 0.095, 14.33], [5.172, 7.506, 19.459], [10.023, 7.881, 14.32], [5.531, 2.11, 17.995], [1.803, 4.269, 18.204], [5.21, 5.202, 15.341], [7.701, 8.654, 14.071], [6.679, 3.344, 9.959]]}, "structure_after_r2SCAN": {"cell_angstrom": [10.5, 10.5, 29.0], "elements": "Si O O Si O O O O O O O O O O Si O O O O Si O Si O Si O O O Si O O Si O Si Si O O O O O Si O O Si Si Si Si Si O O O O O O Si Si O O O Si Si Si Si O O O O O O Si Si O O O O O Hf O O Hf Hf O O O Hf Hf O Hf O Hf O O Hf O O O O O O O O O O Hf Hf O Hf O Hf Hf Hf O O Hf O O O O O O O O Hf O O O O O O Hf O O Hf O Hf Hf O Hf O Hf Hf Hf O O O Ba O Ba O Mg O O Ba Mg O Ba O O Ba O Ba", "tags": "0110000011001011011111110101001001100110111010111110011011000011000001101222211212122212221112222212212111211111211122111211212112221111222121221111111111111111", "positions_angstrom": [[5.218, 5.362, 7.808], [1.2, 7.051, 11.922], [0.726, 4.36, 12.028], [4.324, 3.213, 5.919], [1.137, 1.319, 5.735], [6.629, 0.207, 5.937], [0.399, 10.289, 7.889], [4.559, 6.758, 7.249], [1.092, 2.538, 10.089], [5.09, 1.752, 11.693], [2.836, 3.386, 5.277], [2.194, 7.564, 6.465], [0.79, 8.618, 9.948], [7.838, 1.337, 8.055], [2.314, 2.379, 9.05], [0.284, 5.683, 9.752], [4.456, 1.588, 6.048], [9.064, 3.65, 9.454], [5.348, 7.382, 13.379], [5.316, 9.734, 16.292], [5.316, 5.459, 9.369], [3.907, 10.246, 8.994], [4.466, 9.978, 10.463], [9.582, 0.562, 11.994], [0.028, 6.51, 5.317], [10.289, 9.554, 12.184], [10.154, 7.907, 7.47], [0.293, 5.802, 11.361], [5.563, 3.87, 5.043], [4.366, 4.037, 7.342], [1.101, 2.795, 11.67], [4.326, 9.26, 6.096], [7.028, 4.199, 5.745], [9.399, 5.1, 8.982], [7.221, 4.915, 11.901], [3.38, 8.829, 8.461], [7.637, 2.713, 5.953], [7.151, 7.627, 11.517], [6.853, 0.454, 10.24], [1.472, 2.885, 6.014], [4.384, 4.338, 12.124], [9.373, 6.252, 12.015], [6.555, 8.291, 12.921], [0.607, 7.782, 6.147], [3.93, 2.962, 11.543], [0.201, 0.11, 6.268], [1.129, 8.736, 11.552], [8.25, 6.12, 9.639], [6.839, 9.12, 16.518], [8.796, 9.373, 9.038], [5.999, 9.84, 12.507], [1.792, 2.91, 7.605], [9.182, 0.542, 5.956], [7.886, 6.188, 11.241], [8.226, 0.358, 9.366], [9.522, 5.233, 7.366], [9.337, 0.899, 10.418], [0.144, 1.756, 12.451], [10.381, 8.952, 8.702], [7.81, 1.194, 6.453], [5.103, 0.162, 6.489], [3.623, 8.076, 7.036], [2.744, 0.829, 8.869], [3.579, 3.022, 9.904], [5.194, 0.178, 8.097], [0.514, 9.245, 5.432], [6.644, 5.122, 7.04], [0.252, 3.848, 5.54], [9.777, 5.136, 5.779], [5.614, 0.263, 11.263], [2.565, 2.432, 12.285], [8.309, 4.967, 5.057], [5.139, 10.708, 15.07], [5.302, 8.738, 21.856], [5.304, 6.02, 21.672], [1.806, 7.274, 23.253], [1.805, 6.02, 21.672], [5.208, 10.309, 17.909], [8.779, 5.504, 19.419], [5.3, 2.018, 23.245], [3.633, 2.213, 19.593], [3.551, 0.726, 23.61], [3.579, 10.137, 19.99], [7.052, 9.856, 22.142], [0.053, 4.611, 22.159], [1.8, 3.494, 21.863], [3.502, 8.898, 18.357], [7.049, 3.166, 23.679], [8.799, 2.019, 23.248], [8.802, 3.497, 21.866], [7.193, 4.075, 15.753], [3.62, 3.538, 17.78], [2.07, 7.576, 18.634], [7.052, 8.42, 23.676], [1.796, 0.77, 21.658], [8.806, 6.025, 21.678], [8.799, 0.772, 21.659], [1.804, 8.741, 21.855], [7.372, 6.874, 18.786], [0.05, 3.165, 23.681], [5.301, 0.768, 21.658], [4.842, 5.21, 17.713], [3.552, 4.608, 22.152], [1.931, 1.03, 19.481], [0.048, 4.729, 20.104], [5.412, 5.884, 19.457], [3.554, 8.422, 23.674], [1.621, 5.814, 19.493], [7.387, 2.725, 17.134], [0.22, 3.115, 17.542], [6.859, 10.042, 20.052], [7.311, 1.952, 19.318], [5.303, 7.272, 23.254], [2.0, 2.066, 17.644], [3.525, 5.067, 19.97], [0.178, 2.056, 19.576], [7.049, 0.724, 23.614], [3.556, 5.977, 23.627], [10.186, 6.915, 18.84], [3.589, 3.45, 15.854], [1.861, 10.064, 17.981], [3.553, 9.857, 22.138], [6.974, 4.721, 20.055], [0.177, 9.979, 19.983], [7.053, 5.977, 23.632], [10.24, 9.085, 16.347], [8.803, 8.743, 21.864], [8.752, 9.594, 18.402], [9.008, 0.89, 19.53], [5.303, 3.493, 21.86], [0.06, 5.978, 23.635], [1.799, 2.018, 23.246], [9.253, 1.548, 17.569], [5.407, 1.198, 19.496], [6.869, 8.746, 18.547], [8.898, 4.157, 17.95], [0.054, 9.859, 22.14], [0.048, 0.724, 23.615], [8.805, 7.276, 23.26], [0.228, 8.774, 18.279], [7.052, 4.611, 22.157], [7.645, 1.322, 15.658], [3.55, 3.166, 23.676], [0.057, 8.422, 23.674], [8.738, 3.309, 13.956], [2.472, 9.282, 12.07], [4.112, 6.805, 11.233], [4.131, 8.632, 16.44], [8.73, 10.404, 16.533], [8.319, 0.837, 12.898], [0.186, 3.041, 15.623], [2.449, 1.423, 15.095], [6.942, 0.225, 14.191], [5.048, 7.84, 19.153], [9.903, 7.704, 14.402], [5.447, 2.474, 17.788], [1.7, 4.626, 17.923], [5.12, 5.314, 15.037], [7.694, 8.714, 13.96], [6.696, 3.388, 9.949]]}, "run_times": ["melt and quench of 2 cells with the learned potential PET-MAD, 64 runs (160 atoms): 1,938 to 5,224 s each on 4 vCPUs (AMD EPYC, Intel Xeon).", "r²SCAN relaxation, 127 runs (160 atoms): 118 to 1,087 s each on 16 vCPUs (AMD EPYC, Intel Xeon).", "HSE06 single point, 4 runs (160 atoms): 480 to 941 s each on 16 vCPUs (AMD EPYC, Intel Xeon)."]}